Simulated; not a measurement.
{"what": "The passage of one Se atom through graphene with a single C vacancy whose 3 rim atoms are replaced by N.", "series": ["Non-metal atoms through graphene with a single C vacancy whose 3 rim atoms are replaced by N (the atom changes)", "Se atoms through openings in graphene (the opening changes)"], "method": "Plane-wave PAW DFT in VASP 6.6.1, with Gaussian smearing of 0.05 eV, and a correction of the energy for the cell's dipole. Structures, and every value that names no other method, are from r²SCAN+rVV10 on a shifted 2×2 k-mesh, at its own lattice constant. Structures, paths and vibrations are on quicker settings (450 eV, coarser grids and softer datasets), and the values under energies are single points at 500 eV. At each minimum and top the next lower total moment was tried too. So was the next higher, if the free guest and the empty sheet have that much, if moments were opposed, or if the gap for turning a spin was under 1.2 eV. Where a low-lying state had two or more unpaired electrons on separate atoms, one start with those opposed was tried as well. The values of HSE06+D3(BJ), rev-vdW-DF2, RPBE+D3(0) are single points at those structures, from r²SCAN+rVV10's lowest spin state and any of another total within 0.4 eV, and not their own minima or saddles. D3 is added by the library dftd3, with no three-body term. Each value under energies includes the change that r²SCAN+rVV10 gave on a shifted 4×4 k-mesh. The periodic cell is neutral, with one guest, and the sheet free-standing, with no substrate or field. Spin is collinear, with no spin–orbit coupling. Energies are static, with no zero-point or thermal terms, except where they say so.", "search": "The learned potential PET-MAD-S 1.6 proposed the structures: it dropped the atom on up to ten spots of each face (or of one, where they're alike) and put it at 16 random places in the sheet, all within 2.3 Å of the defect's middle, and relaxed 15 ways through, of which 2 had their minima relaxed in DFT. The minima and tops given here were then relaxed in r²SCAN+rVV10, with every atom free and the cell fixed, by our own optimiser. A hop's images were roughly relaxed across it, each with a spring to its proposed place, and its saddle was then converged with no spring. A saddle's order was tested only in the guest's own vibrations. The atom was also dropped into the widest channel in r²SCAN+rVV10 itself, and straight over the potential's best landing if that lay within the sheet and no other drop had reached it. The path is the lowest over all those hops, which may be joined through copies by symmetry. Hops that looked far lower than the highest weren't climbed. No path was tried on which the atom stays behind in place of one of the sheet's, or carries one away, so a lower route may exist.", "lab_check": "This kind missed its only measured barrier: r²SCAN+rVV10 gives 4.2 eV for H through flat graphene, four times the 1.0 eV that one lab infers for it (Sun et al., arXiv:1912.09220), perhaps of another process. H's binding to graphene is within 3% of a value inferred from its lifetime on graphite, and Si's bond in graphene's vacancy within 4% of its imaged length. Six of seven observed sites or moments are right. The exception is H on h-BN, which is seen on B in a thin film, and here rests unbonded. Nothing is checked for the chalcogenides, or for a barrier at a defect.", "known_errors": "The search can miss a lower path or minimum. Two random cases that were searched again, harder and from another seed, gave the same within 1 meV, which is too few to say how often. The cell's size is still untested for atoms. The other functionals are at the main one's lattice constant, so part of their spread is strain. In graphene and h-BN, RPBE gains about 0.8 eV for each Å by which the sheet's bonds lengthen in all, which can be most of a low barrier, and rev-vdW-DF2 a third of that. ", "definitions": "A minimum counts if the guest has pulled none of the sheet's atoms from its place and lies within 3.1 Å of the defect's axis, or else only where no other was found. A landing is the lowest such one that an atom dropped from that side relaxed into, which can lie within the sheet, or any lower one on the paths at over 0.5 Å from the middle on that side, if the way from there has the same top. A barrier is the path's top over that landing, so it leaves out the energy to get away again afterwards. The binding energy is the free atom's and the empty sheet's, less that of the deepest minimum that counts, which needn't lie on the path. A height is over the sheet's middle plane, as that lies about the atom. ", "empty_sheet": {"cell": "N3C68", "lattice_constant_A": 2.456, "faces_are_alike": true, "widest_straight_channel_radius_to_the_nuclei_A": 1.49, "buckling_A": 0.38, "cell_moment_muB": {"r²SCAN+rVV10": 1.0, "HSE06+D3(BJ)": 1.0, "rev-vdW-DF2": 0.72, "RPBE+D3(0)": 0.89}, "about": "It was relaxed from the lowest form that an earlier search, in our DFT code, had found from starts near the plain cut. One whose atoms have hopped to other sites could be lower.", "largest_move_as_the_opening_relaxed_A": 0.22}, "free_atom_moment_muB": {"r²SCAN+rVV10": 2.0, "HSE06+D3(BJ)": 2.0, "rev-vdW-DF2": 2.0, "RPBE+D3(0)": 2.0}, "outcome": "In r²SCAN+rVV10 the top lies 2.0 eV over the free atom, so a landed atom leaves the sheet more easily than it passes, unless leaving has as high a barrier, which wasn't calculated.", "energies": {"barrier_from_above_eV": {"r²SCAN+rVV10": 3.61, "HSE06+D3(BJ)": 3.75, "rev-vdW-DF2": 3.56, "RPBE+D3(0)": 3.48}, "binding_energy_eV": {"r²SCAN+rVV10": 1.66, "HSE06+D3(BJ)": 1.6, "rev-vdW-DF2": 1.94, "RPBE+D3(0)": 1.49}, "top_over_the_free_atom_eV": {"r²SCAN+rVV10": 1.95, "HSE06+D3(BJ)": 2.15, "rev-vdW-DF2": 1.62, "RPBE+D3(0)": 1.99}, "deepest_minimum_over_an_adatom_on_the_perfect_sheet_eV": {"r²SCAN+rVV10": -1.46, "HSE06+D3(BJ)": -1.38, "rev-vdW-DF2": -1.69, "RPBE+D3(0)": -1.27}, "top_over_an_adatom_on_the_perfect_sheet_eV": {"r²SCAN+rVV10": 2.15, "HSE06+D3(BJ)": 2.37, "rev-vdW-DF2": 1.87, "RPBE+D3(0)": 2.22}}, "agreement": {"barrier_from_above": "The 4 functionals span 0.27 eV (7% of r²SCAN+rVV10's value), and agree on the sign.", "binding_energy": "The 4 functionals span 0.45 eV (27% of r²SCAN+rVV10's value), and agree on the sign.", "top_over_the_free_atom": "The 4 functionals span 0.53 eV (27% of r²SCAN+rVV10's value), and agree on the sign."}, "the_guest's_vibrations_per_cm": {"about": "Harmonic, and negative where imaginary. The sheet is held still, so the top's lowest, which is taken as the one along the path, can be real. Those under about 100, or 200 for H, are within the noise.", "at_the_landing_from_above": [99, 133, 242], "at_the_top": [58, 271, 327]}, "what_zero_point_energy_would_add_to_the_barrier_eV": 0.01, "rates": {"about": "Passages a second of an atom at the upper landing, by harmonic transition-state theory with no tunnelling: the prefactor times exp(−barrier/kT). The prefactor has only the guest's own vibrations and zero-point energy, with the sheet held still and soft or imaginary modes taken as at least 50 cm⁻¹, so it's rough, by a factor of ten or more. It leaves out getting away on the far side, and the atom's leaving, pairing or etching the sheet by easier ways.", "at_25_C": {"log10_of_the_prefactor_per_s": 12.0, "log10_of_the_rate_per_s": {"r²SCAN+rVV10": -49.0, "HSE06+D3(BJ)": -51.4, "rev-vdW-DF2": -48.2, "RPBE+D3(0)": -46.8}, "spread_in_decades": 4.6}, "at_400_C": {"log10_of_the_prefactor_per_s": 12.0, "log10_of_the_rate_per_s": {"r²SCAN+rVV10": -15.0, "HSE06+D3(BJ)": -16.1, "rev-vdW-DF2": -14.6, "RPBE+D3(0)": -14.0}, "spread_in_decades": 2.0}}, "landing_from_above": {"height_A": 1.79, "nearest_neighbours_A": {"N": [1.87]}, "moment_in_the_guest's_paw_sphere_muB": 0.38, "guest_bader_charge_e": 0.41, "largest_move_of_a_sheet_atom_A": 0.75, "cell_moment_muB": {"r²SCAN+rVV10": 1.0, "HSE06+D3(BJ)": 1.0, "rev-vdW-DF2": 1.0, "RPBE+D3(0)": 1.0}}, "top_of_the_path": {"height_A": -0.07, "nearest_neighbours_A": {"C": [1.86], "N": [1.92]}, "moment_in_the_guest's_paw_sphere_muB": 0.0, "guest_bader_charge_e": 0.89, "largest_move_of_a_sheet_atom_A": 2.27, "sheet_bonds_opened": ["C–N from 1.34 to 3.18 Å"], "cell_moment_muB": {"r²SCAN+rVV10": 1.0, "HSE06+D3(BJ)": 1.0, "rev-vdW-DF2": 1.0, "RPBE+D3(0)": 1.0}, "energy_of_deforming_the_sheet_alone_eV": 5.79}, "path": {"about": "From above to below, in r²SCAN+rVV10 on the quicker settings and the coarser mesh. Energies count from the landing from above, and the images' include the smearing's entropy. Images are only roughly relaxed, on springs, and can lie a few per cent over a saddle. Of two humps in a hop that mirror each other only one was climbed.", "steps": [{"minimum_eV": 0.0, "height_A": 1.79, "nearest_neighbours_A": {"N": [1.87]}}, {"hop": "it gave no reliable top, but its images lie well under the highest hop's", "highest_image_eV": 2.6}, {"minimum_eV": 2.34, "height_A": 1.8, "nearest_neighbours_A": {"N": [1.79], "C": [1.89]}}, {"hop": "a copy of another by symmetry", "top_eV": 3.6, "images_height_A": [1.8, 1.62, 1.34, 0.96, 0.43, -0.07, -0.64, -0.85, -1.24, -1.52, -1.79], "images_eV": [2.33, 2.46, 2.67, 2.86, 3.48, 3.6, 3.44, 3.22, 1.17, 0.13, 0.0], "images_cell_moment_muB": [1.0, 1.0, 1.0, 1.0, 1.0, 1.0, 1.0, 1.0, 1.0, 1.0, 1.0]}, {"minimum_eV": 0.0, "height_A": -1.79, "nearest_neighbours_A": {"N": [1.87]}}], "crosses_this_far_from_the_axis_A": 0.8}, "structures": {"about": "Cartesian positions in Å, from r²SCAN+rVV10, of the guest and then of 24 of the sheet's atoms about its way.", "cell": [[14.737, 0.0, 0.0], [-7.368, 12.762, 0.0], [0.0, 0.0, 14.0]], "empty": ["N 1.29 -0.75 -0.04", "C -1.17 2.14 -0.06", "N -0.01 1.50 -0.18", "C -1.22 3.56 -0.01", "C 1.27 -2.08 0.02", "C 2.48 -2.84 0.02", "C 2.44 -0.06 -0.06", "C 3.70 -0.72 -0.03", "C 1.16 2.13 -0.11", "C 2.41 1.39 -0.10", "C 0.00 4.27 -0.02", "C 1.22 3.56 -0.04", "C 3.70 -2.14 0.00", "C -4.91 0.00 -0.01", "C -3.69 -0.72 0.02", "C -3.69 -2.13 0.02", "C -2.47 -2.83 0.03", "C -2.44 -0.05 0.08", "N -1.30 -0.74 0.20", "C -3.65 2.11 0.01", "C -2.41 1.39 0.01", "C 0.00 -4.21 0.05", "C -1.26 -2.08 0.10", "C 0.00 -2.78 0.07"], "landing_from_above": ["Se 0.08 0.28 1.95", "N 1.31 -0.74 0.27", "C -1.21 2.13 0.23", "N 0.01 1.54 0.57", "C -1.22 3.54 0.09", "C 1.25 -2.09 0.09", "C 2.46 -2.83 0.02", "C 2.46 -0.04 0.20", "C 3.70 -0.72 0.05", "C 1.22 2.15 0.28", "C 2.43 1.40 0.23", "C 0.00 4.26 0.08", "C 1.23 3.55 0.10", "C 3.69 -2.13 0.02", "C -4.92 -0.01 -0.05", "C -3.70 -0.72 -0.07", "C -3.70 -2.14 -0.10", "C -2.47 -2.84 -0.09", "C -2.45 -0.06 -0.05", "N -1.30 -0.74 -0.13", "C -3.65 2.11 0.01", "C -2.41 1.39 0.07", "C 0.00 -4.21 -0.04", "C -1.27 -2.08 -0.09", "C -0.01 -2.78 -0.01"], "top_of_the_path": ["Se -0.71 -0.23 0.34", "N 1.43 -0.80 0.72", "C -1.28 2.24 -0.37", "N -0.13 1.51 -0.19", "C -1.25 3.63 -0.41", "C 1.34 -2.16 0.63", "C 2.51 -2.86 0.27", "C 2.48 -0.07 0.34", "C 3.72 -0.72 0.15", "C 1.14 2.10 -0.06", "C 2.37 1.37 0.12", "C -0.01 4.29 -0.30", "C 1.19 3.53 -0.16", "C 3.73 -2.14 0.13", "C -4.88 0.04 -0.12", "C -3.63 -0.64 0.05", "C -3.62 -2.09 0.22", "C -2.46 -2.87 0.48", "C -2.48 0.18 -0.07", "N -1.39 -1.71 2.25", "C -3.74 2.22 -0.40", "C -2.51 1.54 -0.34", "C 0.04 -4.26 0.35", "C -1.24 -2.40 1.18", "C 0.09 -2.90 0.72"]}, "run_times": ["r²SCAN+rVV10 relaxations of the perfect sheet's unit in VASP, at eight lattice constants (2 atoms): 292 s on 8 vCPUs (AMD EPYC).", "r²SCAN+rVV10 relaxation in VASP, with any trials of other spin states, 9 runs (71 to 72 atoms): 1,064 to 4,326 s each on 16 vCPUs (AMD EPYC, Intel Xeon).", "a search for resting places and paths, by the learned potential PET-MAD-S 1.6 (72 atoms): 977 s on 8 vCPUs (AMD EPYC).", "r²SCAN+rVV10 relaxation of one image across its path, in VASP, 28 runs (72 atoms): 928 to 4,965 s each on 16 vCPUs (AMD EPYC, Intel Xeon).", "r²SCAN+rVV10 search for a saddle in VASP, with the guest's vibrations and any trials of other spin states there, 3 runs (72 atoms): 4,883 to 11,111 s each on 16 vCPUs (Intel Xeon).", "r²SCAN+rVV10 search for a saddle in VASP, which didn't settle, 2 runs (72 atoms): 4,958 to 7,337 s each on 16 vCPUs (AMD EPYC).", "single points in VASP, with any trials of other spin states, by r²SCAN+rVV10, rev-vdW-DF2, RPBE+D3(0), 3 runs (71 to 72 atoms): 6,692 to 7,989 s each on 16 vCPUs (AMD EPYC, Intel Xeon).", "single points in VASP, with any trials of other spin states, by r²SCAN+rVV10, HSE06+D3(BJ), 3 runs (71 to 72 atoms): 2,711 to 4,155 s each on 32 vCPUs (AMD EPYC, Intel Xeon).", "single points in VASP, with any trials of other spin states, by r²SCAN+rVV10 (71 atoms): 1,207 s on 16 vCPUs (AMD EPYC).", "the guest's vibrations by finite differences, in r²SCAN+rVV10, in VASP (72 atoms): 1,614 s on 16 vCPUs (AMD EPYC).", "single points in VASP, with any trials of other spin states, by r²SCAN+rVV10, rev-vdW-DF2, RPBE+D3(0) (1 atoms): 511 s on 8 vCPUs (AMD EPYC).", "single points in VASP, with any trials of other spin states, by r²SCAN+rVV10, HSE06+D3(BJ) (1 atoms): 389 s on 8 vCPUs (AMD EPYC).", "single points in VASP, with any trials of other spin states, by r²SCAN+rVV10 (1 atoms): 141 s on 8 vCPUs (AMD EPYC)."]}